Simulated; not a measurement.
{"formula": "C5H4N2O4Zn", "space_group": "P2_1/c", "property": "effective masses", "method": {"name": "r²SCAN+rVV10 without spin–orbit coupling or phonons, as the bare bands' conductivity masses, averaged over each edge's carriers at 300 K", "program": "The DFT code and BoltzTraP2 26.3.1"}, "notes": ["The layers lie in the bc plane.", "A carrier's mass is the harmonic mean over directions.", "The distance to the next band is the least at one k-point, among the states within 0.1 eV of the edge.", "A density-of-states mass gives the effective density of states at 300 K, and can lie under the conductivity mass where a band isn't parabolic.", "Values are capped at 50 mₑ. A heavier mass is only rough, and the interpolation's noise can make it far too light.", "Coordinates of k are in the reciprocal axes of the conventional cell.", "The remaining notes are on the crystal's structure and ground state.", "The gap in r²SCAN+rVV10 is typically 20 to 30% too narrow, by our tests."], "caution": "Some of these results are doubtful; see the notes after them.", "structure": {"cell": {"a": 8.361, "b": 9.301, "c": 8.092, "beta": 93.36}, "sites": [["Zn", "4e", 0.123, 0.2411, 0.3766], ["C", "4e", 0.0233, 0.0185, 0.0925], ["C", "4e", 0.0856, 0.53, 0.0151], ["C", "4e", 0.4087, 0.0642, 0.8044], ["C", "4e", 0.4278, 0.5688, 0.6845], ["C", "4e", 0.4766, 0.2311, 0.4148], ["O", "4e", 0.0066, 0.0748, 0.802], ["O", "4e", 0.0883, 0.1386, 0.1214], ["O", "4e", 0.0977, 0.655, 0.0744], ["O", "4e", 0.2, 0.0485, 0.4805], ["N", "4e", 0.35, 0.3095, 0.3655], ["N", "4e", 0.3876, 0.699, 0.6141], ["H", "4e", 0.2751, 0.7432, 0.5941], ["H", "4e", 0.3297, 0.5192, 0.2564], ["H", "4e", 0.3386, 0.493, 0.7193], ["H", "4e", 0.4725, 0.1264, 0.4711]], "relaxed_in": "r²SCAN+rVV10", "starting_structure": "a measured one from the Crystallography Open Database"}, "values": {"electron_mass_mₑ": 15, "electron_masses_by_direction_mₑ": {"along c": 5.9, "along b": "over 50", "normal to the bc plane": "over 50"}, "electron_mass_within_layers_mₑ": 11, "electron_density_of_states_mass_mₑ": 13, "effective_density_of_conduction_states_at_300_K_per_cm3": 1.2e+21, "conduction_bottom_at": "zone-boundary point k = (0.5, 0, 0)", "distance_to_the_next_conduction_band_eV": 0.0, "hole_mass_mₑ": 5.5, "hole_masses_by_direction_mₑ": {"along b": 3.0, "normal to the ab plane": 5.5, "along a": 38}, "hole_mass_within_layers_mₑ": 3.9, "hole_density_of_states_mass_mₑ": 7.4, "effective_density_of_valence_states_at_300_K_per_cm3": 5e+20, "valence_top_at": "near k = (0.07, 0, 0.14)", "distance_to_the_next_valence_band_eV": 0.0}, "ground_state": {"method": "r²SCAN+rVV10", "program": "dft", "energy_above_hull_meV_per_atom": 146, "magnetic_order": "none"}, "notes_on_the_results": {"notes": ["Electrons, whose edge lies at the zone-boundary point k = (0.5, 0, 0): 5.94 mₑ along c, 51 along b and 150 normal to the bc plane, with a harmonic mean of 15.4. Within the layers the mass runs from 5.94 mₑ along c to 51 along b, with a harmonic mean of 10.6. Their density-of-states mass, with all bands and valleys, is 13.0 mₑ. At the edge's own wavevector, the next band lies 0.05 eV higher. Among the states within 0.1 eV of the edge, that vertical distance falls to zero.", "The valence band comes within 0.02 eV of its top at the zone-boundary point k = (0.5, 0, 0) too."], "on_the_method": {"known_error": "We have no test on bands as narrow as its electrons' and holes', whose masses depend strongly on the functional, and whose real carriers often hop as small polarons."}}, "run_times": {"this_property": ["r²SCAN+rVV10 single point with band energies, 6 runs (64 atoms, 16 k-points): from 10 s (bands at 2 k-points) to 1.7 min (bands at 320 k-points) on 16 vCPUs (AMD EPYC), summing to 4.5 min.", "BoltzTraP2, band interpolation and Boltzmann transport (64 atoms, 8 bands, 417 irreducible k-points): 4 s on 4 vCPUs (AMD EPYC).", "Together these used 71 vCPU-minutes."]}}